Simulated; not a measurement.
{"formula": "CsIn3", "space_group": "I-4m2", "property": "piezoelectric response", "method": {"name": "r²SCAN, from the Berry phases and stresses of strained cells, the Born charges and the vibrations at Γ, at 0 K", "program": "dft", "known_error": "In our tests of r²SCAN on three crystals like wurtzite, d₃₃ was 2 to 20% from the measured one, and a soft crystal's coefficients, or those whose electrons' and atoms' parts largely cancel, can be much further off."}, "notes": ["The coefficients are the independent ones of one domain, in Voigt's notation, with x along a and y in the plane of a and b. e is for a held strain, and d for a free crystal. Both change sign in the inverted crystal."], "caution": "Some of these results are doubtful; see the notes after them.", "values": {"largest_longitudinal_e_C_per_m2": 0.1, "largest_longitudinal_d_pC_per_N": 3.5, "largest_shear_d_pC_per_N": 11.2, "size_of_hydrostatic_d_pC_per_N": 0.0, "largest_longitudinal_g_mV_m_per_N": 9.8, "largest_thickness_coupling_k2_percent": 0.1, "largest_shear_thickness_coupling_k2_percent": 0.5, "largest_clamped_film_e31f_C_per_m2": 0.2, "largest_harvesting_figure_GPa": 0.12, "e_C_per_m2": {"e15": 0.18, "e31": -0.1}, "d_pC_per_N": {"d15": 11.2, "d31": -2.1}, "elastic_constants_GPa": {"C11": 55.0, "C12": 7.2, "C13": 12.1, "C33": 56.9, "C44": 15.9, "C66": 8.0}}, "structure": {"cell": {"a": 7.128, "c": 16.921}, "sites": [["Cs", "2a", 0, 0, 0], ["Cs", "4f", 0, 0.5, 0.1271], ["In", "2b", 0, 0, 0.5], ["In", "8i", 0.2068, 0, 0.221], ["In", "8i", 0.3035, 0, 0.3911]], "relaxed_in": "r²SCAN", "starting_structure": "a measured one from the Crystallography Open Database"}, "ground_state": {"method": "r²SCAN", "program": "dft", "energy_above_hull_meV_per_atom": 0, "magnetic_order": "none"}, "notes_on_the_results": {"notes": ["The longitudinal e is largest in size along (x, y, z) = (0.82, 0.00, 0.58), at +0.10 C/m². Of that, +0.08 comes from the electrons with the atoms held, and +0.02 from the atoms' shifts.", "A plate's most nearly longitudinal thickness vibration has a coupling k² of up to 0.1%, with the plate's normal along (x, y, z) = (0.76, 0.00, 0.65). Along it, the static permittivity with the cell held is 39.2, and the stiffness against stretching is 50 GPa. A shear thickness vibration's k² is up to 0.5%, with the normal along a. Its motion is along (x, y, z) = (0.00, 0.00, 1.00), with an e of 0.18 C/m² in size and a stiffness at zero field of 15.9 GPa. The static permittivity along that normal is 47.8.", "In a film that its substrate holds in the plane, the transverse coefficient e₃₁,f, which is the charge on its faces for a stretch in the plane, is up to 0.20 C/m² in size, with the film's normal along (x, y, z) = (0.80, 0.00, 0.60). With that normal, e₃₁,f is −0.20 C/m² for a stretch along (x, y, z) = (−0.60, 0.00, 0.80), against +0.04 for one across that. Of the −0.20, −0.04 comes from the electrons with the atoms held, and −0.16 from the atoms' shifts, to which the vibration at 50 cm⁻¹ (71% In and 29% Cs, by kinetic energy) gives −0.12. The harvesting figure e₃₁,f²/ε is up to 0.12 GPa, with the normal along (x, y, z) = (0.75, 0.00, 0.66), where the film's relative permittivity is 38.9.", "In size, the largest longitudinal d is 3.5 pC/N, along (x, y, z) = (0.82, 0.00, 0.58). The largest voltage coefficient g of a plate with electrodes on its faces, which is d over the free crystal's permittivity, both along its normal, is 9.8 mV m/N, along (x, y, z) = (0.76, 0.00, 0.65). The largest shear coefficient of any cut is 11.2 pC/N in size, with the field along a, and the shear in a plane that contains the field. The crystal isn't polar, so an equal pressure on all sides gives no polarisation.", "A run warned that its k-mesh is coarse for the Berry phase, since the states at two neighbouring points overlap by only 0.58. So e and the figures that follow from it may be off, by an amount that we haven't tested.", "The remaining notes are on the crystal's structure and ground state.", "In r²SCAN, a gap as narrow as this crystal's is often half the real one, or less."]}, "run_times": {"this_property": ["r²SCAN DFPT Γ-point phonons, permittivity and Born charges with their ground state (12 atoms, 147 k-points, 1,176-point k-mesh for the density and further k-points of its own for the field's response): 8.8 min on 16 vCPUs (AMD EPYC).", "r²SCAN single point with Berry-phase polarisation, 5 runs (12 atoms, 7×7×7 k-mesh): 14 to 34 s each on 16 vCPUs (AMD EPYC), summing to 2.0 min.", "Together these used 2.9 vCPU-hours."]}}